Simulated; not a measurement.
{"formula": "Sr2ZnIn", "space_group": "P4/mmm", "property": "Bader charges", "method": {"name": "r²SCAN, with Bader's analysis of the density", "program": "our DFT code", "known_error": "In our tests on over 100 crystals, our DFT code's and VASP's mean charges of an element differed by 0.01 e in the median, and by about 0.3 e at most, in perchlorates, where our DFT code's match a calculation with all the electrons."}, "notes": ["A Bader charge is not an oxidation state: in a salt it's usually smaller, and in an alloy it also counts how the atoms share the space.", "Our own script averages the atoms' charges, and gives any maximum of the density on a bond between two like atoms of a non-metal or metalloid to those atoms.", "Electrons between the atoms, as in an electride, count as an atom's unless the density has a maximum there."], "values": {"mean_charges_e": {"Sr": 1.26, "Zn": -1.2, "In": -1.32}, "mean_basin_volumes_Å3": {"Sr": 22.0, "Zn": 36.8, "In": 44.8}}, "structure": {"cell": {"a": 3.923, "c": 8.156}, "sites": [["Sr", "2g", 0, 0, 0.237], ["Zn", "1c", 0.5, 0.5, 0], ["In", "1d", 0.5, 0.5, 0.5]], "relaxed_in": "r²SCAN", "starting_structure": "a calculated one from the Alexandria database"}, "ground_state": {"method": "r²SCAN", "program": "our DFT code", "energy_above_hull_meV_per_atom": 41, "magnetic_order": "none"}, "notes_on_the_results": {"notes": ["The remaining notes are on the crystal's structure and ground state.", "The crystal's relaxation began in space group Pmmm with 4 atoms in the primitive cell, and ended within 0.03 Å of the higher symmetry of space group P4/mmm."]}, "run_times": {"this_property": ["Our DFT code, r²SCAN single point with Bader charges (4 atoms, 1,690 k-points): 29 s on 4 vCPUs (Intel Xeon)."]}}